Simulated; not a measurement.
{"formula": "PrPt2", "space_group": "Fd-3m", "property": "relaxed structure and ground state", "method": {"name": "r²SCAN+rVV10", "program": "our DFT code", "spin_orbit_shift_from": {"band gap": "r²SCAN+SOC in VASP", "formation energy": "r²SCAN+SOC in VASP"}, "in_general": "The crystal is relaxed with density functional theory in our DFT code, a plane-wave PAW code, using r²SCAN+rVV10, with spin. That is r²SCAN, a meta-GGA functional, with the nonlocal rVV10 term for dispersion forces. DFT starts from a learned potential's guess (PET-MAD or PET-OMat) where that lies near the starting structure, and from the starting structure too where the guess goes far. A few collinear magnetic orders are tried wherever a moment survives, and the relaxation keeps the starting symmetry unless such an order lowers it. All this is at 0 K, for perfectly ordered crystals, without zero-point energy, spin–orbit coupling or a Hubbard U.", "caveats": ["Holding 4f in the core leaves false steps in formation energy. Beyond La's own error against measurement, our sesquioxides in plain r²SCAN are bound too weakly by 0.4 eV for each Pr, 0.25 for Nd and 0.1 for Sm, and too strongly by up to 0.1 for Tb to Er and 0.2 for Tm.", "The steps are smaller in alloys. The energy above competing phases mostly cancels these steps. A frozen 4f shell overstates the lanthanides' contraction. In our r²SCAN tests against measured cells, insulators' volumes were typically 2% too large with Pr or Nd and 1 to 2% too small with Dy to Tm, against 0.5% too large with Y, La or Lu.", "Our PAW files hold the 4f electrons of Pr in the core, as those of a trivalent ion, so its 4f moments and levels are left out unless a method treats that shell by name."]}, "notes": ["Pr is calculated as trivalent, with its 4f electrons held in the core, so their moment and levels are left out. Its PAW file is pslibrary's, regenerated by Quantum ESPRESSO 7.5's atomic code with an added f projector that was set by agreement with VASP.", "Holding 4f in the core leaves false steps in formation energy. Beyond La's own error against measurement, our sesquioxides in plain r²SCAN are bound too weakly by 0.4 eV for each Pr, 0.25 for Nd and 0.1 for Sm, and too strongly by up to 0.1 for Tb to Er and 0.2 for Tm. Gd's and Lu's, with 4f in the valence, are 0.15 and 0.2 too weak on that scale. The steps are smaller in alloys. The energy above competing phases mostly cancels these steps. A frozen 4f shell overstates the lanthanides' contraction. In our r²SCAN tests against measured cells, insulators' volumes were typically 2% too large with Pr or Nd and 1 to 2% too small with Dy to Tm, against 0.5% too large with Y, La or Lu."], "values": {"volume_Å3_per_atom": 19.44, "density_g_per_cm3": 15.12, "formation_energy_eV_per_atom": -1.105, "band_gap_eV": 0.0, "formation_energy_with_spin_orbit_eV_per_atom": -1.077, "band_gap_with_spin_orbit_eV": 0.0, "magnetic_order_without_4f_moments": "none"}, "structure": {"origin_choice": 2, "cell": {"a": 7.756}, "sites": [["Pr", "8a", 0.125, 0.125, 0.125], ["Pt", "16d", 0.5, 0.5, 0.5]], "relaxed_in": "r²SCAN+rVV10", "starting_structure": "a measured one from the Crystallography Open Database", "before_relaxation": {"space_group": "Fd-3m", "origin_choice": 2, "cell": {"a": 7.709}, "sites": [["Pr", "8a", 0.125, 0.125, 0.125], ["Pt", "16d", 0.5, 0.5, 0.5]]}}, "measured": ["Measured at an unlisted temperature: a = 7.709 Å (Cryst. Electr. Field Eff. f-Electron Magn., Proc. 4th Int. Conf. 1981, 13, 1982; COD 1538203). The relaxed volume is 1.8% larger."], "notes_on_the_results": {"notes": ["Relaxed PrPt₂: space group Fd-3m, 6 atoms in the primitive cell, 19.44 Å³ per atom, 15.12 g/cm³", "Neighbours: Pr has 12 Pt at 3.22 Å and 4 Pr at 3.36 Å. Pt has 6 Pt at 2.74 Å and 6 Pr at 3.22 Å [icosahedron].", "Formation energy: −1.105 eV per atom, from double hcp Pr (space group P6_3/mmc) and fcc Pt (space group Fm-3m).", "Magnetism: no moments. No lower state came from starting with parallel spins. Pr's 4f moment is left out, since its 4f electrons are held in the core.", "Band gap (r²SCAN+rVV10): none, so it is a metal. Its electrons could fill whole bands, but these overlap the next by at least 0.70 eV. The density of states at the Fermi level, averaged over about 0.1 eV, is 0.27 per eV per atom.", "In VASP's r²SCAN it is a metal with spin–orbit coupling and without it. The coupling lowers the density of states at the Fermi level by 0.01 per eV per atom, which would take the value in our DFT code's r²SCAN+rVV10 to 0.26.", "In VASP's r²SCAN the coupling raises the formation energy by 0.028 eV per atom, which would take the value in our DFT code's r²SCAN+rVV10 to −1.077."]}, "run_times": {"this_calculation": ["The learned potential PET-OMat, first guess at the structure, which DFT may not use (6 atoms): 7 s on 4 vCPUs (Intel Xeon).", "Our DFT code, r²SCAN+rVV10 single point, 5 runs (6 atoms): from 4 s (7×7×7 k-mesh, light settings) to 5 s (7×7×7 k-mesh, spin-polarised, light settings) on 4 vCPUs (AMD EPYC), summing to 24 s.", "Our DFT code, r²SCAN+rVV10 relaxation (6 atoms, 7×7×7 k-mesh, 5 steps): 6 s on 4 vCPUs (AMD EPYC).", "Our DFT code, r²SCAN+rVV10 single point with band energies (6 atoms, 7×7×7 k-mesh, bands at 72 k-points): 5 s on 4 vCPUs (AMD EPYC)."]}}